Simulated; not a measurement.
{"material": "amorphous SiO₂/largely crystalline HfO₂ with an oxide layer of 75% Na and 25% Ta", "family": "dipole layers between amorphous silica and largely crystalline hafnia", "design": {"dopant": "Na", "codopant": "Ta", "share": 25}, "added_cations_1e14_per_cm2": {"Na": 5.44, "Ta": 1.81}, "method": "Learned potentials made this structure. NEP89 quenched the two films, and PET-MAD relaxed them, and then, with every mass set to 25 u, melted the middle of the stack at 5000 K, held it at 3200 K for 4.5 ps, cooled it to 1400 K in 9 ps and then to 100 K, and relaxed it. r²SCAN at 500 eV (PAW, Γ point, dipole correction) then relaxed it for up to 12 steps, towards 0.12 eV/Å. Atoms tagged 0 stayed where the potentials put them, and those tagged 2 moved as one body. The undoped stacks' and crystalline oxides' values were calculated beforehand in the DFT code, with the same PAW files. A threshold shift is the vacuum step of a blank, which is the same stack with a layer of HfO₂, less this stack's.", "check_against_measurements": "This method missed its check: for six elements, differences between mean shifts were 0.32 V off, where 0.25 was allowed and predicting no change gives 0.44. That supports a large change's direction, and not its size. The other quantities are unchecked. No measured shift was compared for Na.", "limits": "There is no silicon channel, gate metal or fixed charge, and the layer was put at the interface by hand. The potentials have no explicit long-range electrostatics. PET-MAD's energies favour large dipoles more than r²SCAN's do, so it probably exaggerates differences between layers. The slab's free faces can set its gap. The melt's height is fixed by an assumed volume for each oxide, which the added thickness mostly repeats.", "note": "This is one small glass. Its step scatters from glass to glass by 0.6 to 1.2 V, depending on the layer, so only the mean of many is a prediction. A state's shares are as the DFT code divides it among the atoms, and another division would give other shares.", "zero_of_the_shifts": "The blank only adds HfO₂ to HfO₂, which should shift nothing, yet its vacuum step lies 0.26 ± 0.05 V from that of the stack with no layer, for an unknown cause. So the zero of these shifts is unsure by about that much, and those from the blank were mostly more negative than the measured ones.", "threshold_shift_of_all_cells_V": {"mean": -1.334, "standard_error": 0.088, "cells": 127, "mean_from_the_stack_with_no_layer": -1.066}, "r2SCAN": {"vacuum_step_hafnia_less_silica_eV": -0.908, "slab_gap_eV": 4.166, "highest_filled_state_shares": {"Si": 0.0, "O": 0.94, "Hf": 0.04, "Na": 0.02, "Ta": 0.01}, "lowest_empty_state_shares": {"Si": 0.04, "O": 0.52, "Hf": 0.22, "Na": 0.12, "Ta": 0.11}, "threshold_shift_V": -0.887, "largest_force_left_eV_per_angstrom": 0.117, "dopants": {"Na": {"effective_coordination_number": 4.42, "oxygen_bond_angstrom": 2.398, "share_of_its_oxygens_on_Si": 0.37, "share_of_its_oxygens_on_Hf": 0.78}, "Ta": {"effective_coordination_number": 5.16, "oxygen_bond_angstrom": 1.947, "share_of_its_oxygens_on_Si": 0.27, "share_of_its_oxygens_on_Hf": 0.73}}, "Si_O_Si_bridges": 44, "oxygens_on_one_Si": 8, "O_O_bonds": 0}, "structure_from_the_learned_potentials": {"cell_angstrom": [10.5, 10.5, 29.0], "elements": "Si O O Si O O Si O O O O O O O O O O O Si Si O Si O O O O Si Si O O Si O O Si Si O Si O Si Si O O O O Si Si O O O O O O O Si Si O O O Si Si Si O O Si O O O Si O O O Si O O O O Hf O O O O Hf O O O O Hf O O O O O O Hf O Hf O O Hf O O O O Hf Hf Hf Hf Hf O Hf Hf Hf Hf O Hf Hf Hf O Hf O O O O Hf O Hf O O O O O O O O O O Hf O O Hf O Hf O O O O O Na Na O O O O Na Na Na Ta O Ta Na", "tags": "0010011010001101100100001001101110110010011110000110110111001001011101011112112111121122221212222122122211212111212211221112211122121222112221121111111111111111", "positions_angstrom": [[9.808, 4.388, 6.264], [6.827, 3.411, 8.058], [9.704, 6.375, 12.414], [0.954, 9.727, 6.712], [6.502, 7.398, 5.716], [4.822, 6.777, 10.221], [2.998, 4.513, 9.484], [2.878, 5.903, 8.62], [8.537, 7.341, 10.087], [0.759, 0.532, 5.726], [5.803, 4.938, 6.268], [9.678, 7.114, 7.719], [6.748, 4.573, 13.286], [4.542, 0.177, 11.503], [9.866, 4.404, 7.879], [3.011, 8.388, 9.374], [9.73, 1.039, 12.022], [4.779, 7.23, 7.553], [6.358, 0.833, 6.7], [8.786, 10.35, 11.355], [8.28, 4.0, 5.87], [10.03, 7.358, 6.156], [0.396, 3.266, 5.771], [7.738, 0.859, 7.598], [6.36, 4.14, 10.61], [0.888, 8.255, 6.03], [6.811, 3.658, 6.461], [9.934, 6.886, 10.888], [2.053, 9.999, 11.327], [4.859, 0.7, 7.416], [0.016, 4.16, 9.318], [2.816, 7.488, 11.818], [5.944, 2.232, 12.408], [3.263, 0.778, 7.85], [5.823, 3.266, 9.317], [3.244, 4.933, 11.108], [3.914, 7.117, 8.896], [10.159, 9.804, 7.734], [5.902, 1.015, 11.318], [6.037, 6.415, 6.911], [4.265, 3.652, 8.877], [0.472, 3.427, 12.179], [5.924, 1.731, 9.858], [1.602, 3.747, 9.308], [3.988, 6.373, 11.599], [0.844, 1.93, 6.576], [7.196, 6.24, 8.069], [6.655, 10.052, 5.718], [10.175, 5.834, 5.59], [2.799, 2.12, 11.875], [10.399, 5.534, 10.129], [2.39, 1.992, 7.139], [0.608, 7.96, 10.573], [3.074, 0.769, 11.051], [7.415, 8.677, 6.113], [9.118, 8.988, 12.055], [9.684, 2.952, 10.019], [3.121, 0.978, 9.446], [9.21, 0.554, 8.245], [8.287, 7.394, 8.488], [9.756, 2.613, 11.597], [6.299, 2.237, 5.855], [8.869, 8.301, 5.468], [2.115, 8.475, 10.736], [10.222, 1.77, 7.776], [8.362, 3.141, 12.213], [7.152, 0.048, 11.576], [6.822, 3.566, 12.065], [7.6, 8.695, 7.755], [8.986, 0.165, 9.777], [2.43, 9.941, 7.38], [10.344, 6.038, 13.915], [6.179, 3.991, 15.993], [8.604, 8.054, 17.436], [6.454, 5.351, 19.773], [6.277, 9.03, 23.52], [5.453, 5.243, 14.535], [0.989, 3.068, 18.258], [2.779, 9.033, 23.522], [10.117, 7.475, 14.723], [8.172, 0.204, 17.784], [8.459, 6.818, 15.865], [6.004, 2.482, 18.786], [4.524, 6.628, 21.518], [1.003, 5.547, 17.728], [3.878, 8.143, 18.172], [4.522, 2.63, 23.094], [9.775, 6.592, 23.479], [1.026, 9.352, 21.709], [2.776, 3.778, 23.532], [6.646, 6.824, 15.163], [6.273, 1.337, 23.465], [2.725, 5.784, 19.792], [2.776, 10.467, 21.989], [1.018, 1.382, 21.509], [6.278, 10.468, 21.992], [4.522, 1.377, 21.508], [9.68, 8.031, 19.758], [9.777, 10.472, 21.995], [9.777, 9.035, 23.527], [9.783, 5.433, 19.749], [4.527, 9.35, 21.703], [8.026, 1.381, 21.513], [4.527, 7.884, 23.099], [1.361, 1.885, 16.378], [7.868, 1.357, 19.324], [1.023, 2.63, 23.099], [2.7, 4.262, 18.172], [6.27, 3.779, 23.522], [0.858, 6.764, 19.38], [8.091, 6.836, 19.332], [9.923, 4.117, 17.66], [8.028, 7.884, 23.099], [6.395, 7.839, 19.277], [6.274, 5.218, 21.998], [2.774, 5.219, 22.004], [4.694, 6.773, 19.319], [10.051, 2.838, 16.167], [1.026, 7.886, 23.104], [9.774, 1.339, 23.47], [4.614, 5.23, 17.94], [4.459, 0.466, 17.736], [1.278, 5.285, 13.772], [9.776, 5.222, 22.005], [8.029, 6.63, 21.517], [2.68, 9.746, 17.775], [8.384, 3.17, 18.564], [9.597, 0.295, 19.897], [8.026, 4.104, 21.712], [8.03, 9.353, 21.707], [2.544, 0.197, 16.004], [2.776, 6.591, 23.475], [2.931, 0.081, 19.746], [2.772, 1.337, 23.46], [1.025, 4.105, 21.717], [6.279, 6.588, 23.47], [9.802, 9.554, 18.313], [0.74, 0.346, 17.672], [4.521, 4.101, 21.707], [8.024, 2.632, 23.099], [9.773, 3.781, 23.531], [6.482, 4.222, 17.97], [1.646, 2.327, 14.376], [1.022, 6.633, 21.521], [3.83, 4.116, 13.957], [2.935, 3.126, 16.596], [3.41, 2.846, 19.403], [1.096, 1.467, 19.525], [7.087, 7.767, 12.148], [9.306, 5.202, 14.893], [4.929, 6.424, 12.864], [1.145, 8.392, 18.212], [6.19, 0.265, 19.91], [6.221, 9.422, 17.762], [4.366, 1.792, 15.544], [8.345, 3.22, 14.701], [4.505, 1.309, 19.403], [8.156, 5.534, 17.52], [2.163, 3.554, 13.165], [0.345, 9.321, 13.434]]}, "structure_after_r2SCAN": {"cell_angstrom": [10.5, 10.5, 29.0], "elements": "Si O O Si O O Si O O O O O O O O O O O Si Si O Si O O O O Si Si O O Si O O Si Si O Si O Si Si O O O O Si Si O O O O O O O Si Si O O O Si Si Si O O Si O O O Si O O O Si O O O O Hf O O O O Hf O O O O Hf O O O O O O Hf O Hf O O Hf O O O O Hf Hf Hf Hf Hf O Hf Hf Hf Hf O Hf Hf Hf O Hf O O O O Hf O Hf O O O O O O O O O O Hf O O Hf O Hf O O O O O Na Na O O O O Na Na Na Ta O Ta Na", "tags": "0010011010001101100100001001101110110010011110000110110111001001011101011112112111121122221212222122122211212111212211221112211122121222112221121111111111111111", "positions_angstrom": [[9.808, 4.388, 6.264], [6.827, 3.411, 8.058], [9.74, 6.404, 12.378], [0.954, 9.727, 6.712], [6.502, 7.398, 5.716], [4.801, 6.789, 10.222], [2.998, 4.513, 9.473], [2.878, 5.903, 8.62], [8.545, 7.339, 10.086], [0.759, 0.532, 5.726], [5.803, 4.938, 6.268], [9.678, 7.114, 7.719], [6.759, 4.805, 13.146], [4.559, 0.265, 11.563], [9.866, 4.404, 7.879], [3.014, 8.405, 9.346], [9.769, 1.126, 12.004], [4.779, 7.23, 7.553], [6.358, 0.833, 6.7], [8.794, 10.436, 11.379], [8.28, 4.0, 5.87], [10.03, 7.358, 6.156], [0.396, 3.266, 5.771], [7.738, 0.859, 7.598], [6.37, 4.211, 10.555], [0.888, 8.255, 6.03], [6.811, 3.658, 6.461], [9.965, 6.919, 10.848], [2.076, 10.044, 11.302], [4.859, 0.7, 7.416], [0.033, 4.191, 9.312], [2.731, 7.506, 11.763], [5.92, 2.381, 12.418], [3.263, 0.778, 7.85], [5.824, 3.292, 9.312], [3.224, 4.958, 11.102], [3.914, 7.117, 8.896], [10.159, 9.804, 7.734], [5.91, 1.122, 11.37], [6.037, 6.415, 6.911], [4.265, 3.652, 8.877], [0.466, 3.558, 12.147], [5.922, 1.773, 9.88], [1.606, 3.741, 9.283], [3.939, 6.432, 11.586], [0.844, 1.93, 6.576], [7.196, 6.24, 8.069], [6.655, 10.052, 5.718], [10.175, 5.834, 5.59], [2.813, 2.225, 11.71], [10.484, 5.593, 10.085], [2.39, 1.992, 7.139], [0.568, 8.061, 10.503], [3.102, 0.806, 11.03], [7.415, 8.677, 6.113], [9.12, 9.076, 12.088], [9.666, 3.02, 10.019], [3.163, 0.962, 9.43], [9.21, 0.554, 8.245], [8.287, 7.394, 8.488], [9.76, 2.702, 11.601], [6.299, 2.237, 5.855], [8.869, 8.301, 5.468], [2.092, 8.527, 10.684], [10.222, 1.77, 7.776], [8.35, 3.218, 12.204], [7.193, 0.221, 11.656], [6.823, 3.689, 12.027], [7.6, 8.695, 7.755], [8.974, 0.186, 9.781], [2.43, 9.941, 7.38], [10.47, 6.134, 13.863], [6.296, 4.081, 15.787], [8.644, 8.304, 17.19], [6.478, 5.552, 19.516], [6.328, 9.257, 23.252], [5.464, 5.389, 14.463], [1.02, 3.309, 17.932], [2.83, 9.26, 23.254], [10.241, 7.599, 14.589], [8.24, 0.424, 17.529], [8.53, 7.042, 15.697], [6.074, 2.708, 18.596], [4.574, 6.854, 21.249], [1.048, 5.766, 17.431], [3.944, 8.322, 17.888], [4.572, 2.856, 22.826], [9.826, 6.818, 23.21], [1.076, 9.579, 21.44], [2.826, 4.005, 23.263], [6.748, 6.984, 14.923], [6.324, 1.564, 23.196], [2.784, 5.976, 19.51], [2.826, 10.694, 21.72], [1.068, 1.609, 21.241], [6.328, 10.695, 21.724], [4.572, 1.604, 21.24], [9.736, 8.256, 19.503], [9.827, 10.698, 21.726], [9.828, 9.262, 23.258], [9.826, 5.665, 19.495], [4.577, 9.577, 21.434], [8.076, 1.608, 21.244], [4.578, 8.11, 22.83], [1.445, 2.031, 16.14], [7.929, 1.584, 19.052], [1.074, 2.856, 22.83], [2.744, 4.467, 17.871], [6.321, 4.005, 23.253], [0.906, 6.945, 19.11], [8.15, 7.056, 19.103], [9.975, 4.319, 17.21], [8.079, 8.111, 22.831], [6.439, 8.03, 19.014], [6.324, 5.445, 21.729], [2.825, 5.446, 21.736], [4.748, 6.954, 19.04], [10.123, 2.894, 15.861], [1.077, 8.113, 22.835], [9.824, 1.566, 23.201], [4.68, 5.452, 17.601], [4.514, 0.687, 17.469], [1.396, 5.397, 13.69], [9.826, 5.448, 21.737], [8.079, 6.857, 21.248], [2.745, 9.913, 17.524], [8.454, 3.369, 18.187], [9.662, 0.538, 19.635], [8.077, 4.331, 21.443], [8.08, 9.579, 21.438], [2.584, 0.299, 15.743], [2.826, 6.818, 23.207], [2.991, 0.293, 19.484], [2.822, 1.563, 23.191], [1.075, 4.332, 21.448], [6.329, 6.815, 23.201], [9.876, 9.778, 18.089], [0.834, 0.546, 17.464], [4.572, 4.328, 21.438], [8.074, 2.859, 22.83], [9.824, 4.008, 23.263], [6.567, 4.414, 17.752], [1.755, 2.38, 14.157], [1.072, 6.859, 21.253], [3.908, 4.197, 13.81], [3.019, 3.292, 16.335], [3.458, 3.062, 19.107], [1.16, 1.742, 19.261], [7.263, 7.609, 12.354], [9.483, 5.318, 14.946], [4.843, 6.558, 12.866], [1.204, 8.587, 17.97], [6.251, 0.476, 19.633], [6.281, 9.642, 17.522], [4.477, 1.946, 15.301], [8.328, 3.352, 14.584], [4.556, 1.517, 19.141], [8.191, 5.774, 17.304], [2.247, 3.66, 13.006], [0.449, 9.529, 13.405]]}, "run_times": ["melt and quench of 2 cells with the learned potential PET-MAD, 64 runs (160 atoms): 1,994 to 6,026 s each on 4 vCPUs (AMD EPYC, Intel Xeon).", "r²SCAN relaxation, 127 runs (160 atoms): 106 to 1,113 s each on 16 vCPUs (AMD EPYC, Intel Xeon).", "HSE06 single point, 4 runs (160 atoms): 590 to 739 s each on 16 vCPUs (AMD EPYC, Intel Xeon)."]}